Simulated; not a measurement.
{"formula": "AgAlCr4Se8", "space_group": "F-43m", "property": "band gap and magnetic moments under pressure", "method": {"name": "r²SCAN, from cells of slightly less and more volume with the shape and atoms relaxed, at 0 K", "program": "dft", "known_error": "In our tests of r²SCAN on nine mostly stiff crystals without moments, the gap's dE/d ln V was on average 1.0 eV from the measured one and its dE/dP 7 meV per GPa, though a soft crystal's error per GPa can be many times that, and those tests say nothing of a magnet's slopes."}, "notes": ["The remaining notes are on the crystal's structure and ground state.", "r²SCAN can choose the wrong magnetic order, or give one to a crystal that really has none."], "caution": "Some of these results are doubtful; see the notes after them.", "structure": {"cell": {"a": 10.638}, "sites": [["Ag", "4a", 0, 0, 0], ["Al", "4c", 0.25, 0.25, 0.25], ["Cr", "16e", 0.6285, 0.6285, 0.6285], ["Se", "16e", 0.3825, 0.3825, 0.3825], ["Se", "16e", 0.8615, 0.8615, 0.8615]], "relaxed_in": "r²SCAN", "starting_structure": "a calculated one, made by putting other elements into a structure from the Materials Project or the Crystallography Open Database and relaxing it with the learned potential PET-OMat"}, "values": {"gap_slope_with_pressure_meV_per_GPa": null, "gap_slope_with_log_volume_eV": null, "least_direct_gap_slope_with_log_volume_eV": 2.71, "log_moment_slope_with_log_volume": 0.48, "hydrostatic_bulk_modulus_GPa": 75.8}, "ground_state": {"method": "r²SCAN", "program": "dft", "energy_above_hull_meV_per_atom": 0, "band_gap_eV": 0.93, "magnetic_order": "ferromagnetic"}, "notes_on_the_results": {"notes": ["With 2% less and more volume (steps of 0.02 in ln V), and the shape and atoms relaxed, in the same magnetic order, the pressure changes by +1.59 and −1.45 GPa, which is a bulk modulus of 75.8 GPa.", "The r²SCAN gap changes by −57 meV when squeezed and by +7 meV when stretched. Those make no single slope, as the bottom of the conduction bands moves to another k-point when stretched. The squeezed side alone gives a dE/d ln V of 2.83 eV and the stretched side 0.37, and neither counts as a result.", "The least direct gap changes by −57 meV when squeezed and by +52 meV when stretched, so its dE/d ln V is 2.71 eV and its dE/dP is −35.7 meV per GPa.", "The integral of the spin density's size, which is 1.04 μB per atom, changes by −0.95% when squeezed and by +0.97% when stretched, so d ln m/d ln V is 0.48. The net moment doesn't change.", "The remaining notes are on the crystal's structure and ground state.", "Without a U, the gap in r²SCAN of a compound with moments on an open d shell can be several times too narrow."]}, "run_times": {"this_property": ["r²SCAN relaxation in a fixed cell, 3 runs (14 atoms, 5×5×5 k-mesh, spin-polarised): from 15 s (1 step) to 44 s (4 steps) on 16 vCPUs (AMD EPYC), summing to 84 s.", "r²SCAN single point with band energies, 3 runs (14 atoms, 5×5×5 k-mesh, bands at 9 k-points, spin-polarised): 44 to 45 s each on 4 vCPUs (AMD EPYC), summing to 2.2 min.", "Together these used 31 vCPU-minutes."]}}